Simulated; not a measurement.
{"formula": "RhPt", "space_group": "I4_1/amd", "property": "electric field gradients and quadrupole couplings", "method": {"name": "r²SCAN", "program": "dft", "known_error": "These runs use's own PAW data, which differ from the ground state's."}, "notes": ["The gradients are for atoms at rest. Vzz is the tensor's principal value of largest size.", "Spin–orbit coupling is left out, which can move the gradients at and beside Pt. In our tests it moved some heavy elements' by next to nothing, and Bi's in Bi₂Se₃ by over half.", "We haven't compared a gradient at Pt with measurement, so the known error doesn't cover it."], "caution": "Some of these results are doubtful; see the notes after them.", "values": {"sites": {"Rh": {"Vzz_1e21_V_per_m2": 0.77, "asymmetry": 0.0}, "Pt": {"Vzz_1e21_V_per_m2": -1.39, "asymmetry": 0.0, "Vzz_axis": "along c"}}}, "structure": {"origin_choice": 2, "cell": {"a": 3.867, "c": 7.756}, "sites": [["Rh", "4a", 0, 0.75, 0.125], ["Pt", "4b", 0, 0.25, 0.375]], "relaxed_in": "r²SCAN", "starting_structure": "a calculated one from the Open Quantum Materials Database"}, "ground_state": {"method": "r²SCAN", "program": "dft", "energy_above_hull_meV_per_atom": 0, "magnetic_order": "none"}, "notes_on_the_results": {"notes": ["By Löwdin's projections in the DFT code, Pt's d orbitals hold 8.87 electrons, and dxy + dx²−y² − (dxz + dyz)/2 − dz² is −0.01, with z along the axis of Vzz. These counts move charge from anions to cations, so they compare only between sites with like neighbours, and to about 0.03 electron. A positive imbalance makes Vzz more positive, but uneven p orbitals, which aren't counted, often outweigh it.", "The gradient at Pt is what is left of large parts that cancel.", "At Rh, a coarser mesh of k-points may change the gradient by up to a quarter, or by 0.04 × 10²¹ V/m² where it is small."]}, "run_times": {"this_property": ["r²SCAN single point with electric field gradients (4 atoms, 18,000 k-points): 2.4 min on 4 vCPUs (Intel Xeon).", "r²SCAN single point with electric field gradients on a coarser k-mesh as a check (4 atoms, 6,615 k-points): 27 s on 4 vCPUs (Intel Xeon).", "r²SCAN single point (4 atoms, 3,456 k-points): 26 s on 4 vCPUs (Intel Xeon).", "Together these used 13 vCPU-minutes."]}}